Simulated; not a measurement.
{"material": "amorphous La₀.₈Ti₀.₂O₁.₆ on InGaAs₂", "family": "amorphous insulators on silicon, germanium and other cubic channels", "design": {"channel": "InGaAs2", "host": "La", "guest": "Ti", "share": 0.2, "nitrogen": 0}, "what": "one periodic stack of amorphous La₀.₈Ti₀.₂O₁.₆ and InGaAs₂(001), with two interfaces", "formula": "Ga24In24La40Ti10As40O92", "method": "A stack is periodic, with two abrupt interfaces on InGaAs₂(001), and has no native oxide, interlayer, hydrogen or fixed charge. Both of the channel's faces end in Ga and In. The insulator has just enough extra anions to take the electrons of the faces' cut bonds. The channel is an unstrained, ordered cell of eight atoms, and not a random alloy. The insulator was melted and quenched between the faces by the learned potential PET-MAD, with every mass set to 25 u, under restraints that keep the channel whole, its back bonds free of anions, the anions apart and the film unpolarised. Then r²SCAN relaxed it for up to about eight steps at one k-point, with the channel's inner planes held, and lined up the two sides by the potentials at their atoms. The insulator's edges are medians over 6 cells of the glass alone, which PET-MAD quenched and r²SCAN relaxed. They are from PBE0 with 1/ε∞ of exact exchange, in one snapshot of PET-MAD's zero-point and 300 K vibrations. The channel's edges are HSE06's at r²SCAN's lattice, with the valence edge raised as spin–orbit coupling raises r²SCAN's. The code is our DFT code, but for the channel's lattice and spin–orbit shift and the glass's ε∞, which are VASP's.", "check_against_measurements": {"summary": "This method failed its check, against internal photoemission from one group on 12 channels and photoemission from seven groups on silicon. Between channels, a change in the insulator's conduction edge over the channel's valence edge was 0.68 eV off (root mean square), where 0.5 was allowed and predicting no change gives 0.70. A change of insulator was 0.69 eV off for electrons, against 0.64, and 0.87 for holes, against 0.92. Without silica, both were about twice as far off as predicting no change. Against internal photoemission, the conduction edges of insulators other than silica lay 0.5 eV too low on silicon, on average, and 0.5 eV too high on germanium. Barriers for holes were 0.7 eV too high on average, and Al₂O₃'s and HfO₂'s on silicon 0.9 to 2.3 eV too high. Nine of the alloy channels weren't compared, SiGe among them. The channel's gap, which the barrier for electrons subtracts, is unchecked, as are the density, the permittivity and the bonds.", "properties": {}}, "caveats": ["The potential feels no long-range field, and it sets where the ions near the interface end up, and so the interface's dipole. Melting eight pairs again in r²SCAN moved their mean barriers by up to 0.7 eV, and the standard errors leave that out.", "A stack has a gap if r²SCAN gives it over 0.3 eV at its one k-point. The others are averaged in, and the mean is unsound if they are the majority.", "By our own rule, a cell is partly crystallised if its cations' strongest Bragg peak is over half a perfect crystal's. Glassy ones have 0.15 to 0.4 of it, and some lie between.", "The hybrid's gaps of these glasses can miss those of real films by about 2 eV either way. Silica's is 9.9 eV against a measured 8.9 (Afanas'ev and Stesmans, 2000)."], "this_stack": {"electron_barrier_ev": 3.139, "hole_barrier_ev": 1.795, "r2scan_gap_at_one_k_point_ev": 1.623}, "mean_of_all_stacks": {"electron_barrier_ev": 2.928, "hole_barrier_ev": 2.005, "percent_with_a_gap": 100.0}, "partly_crystallised": false, "strongest_bragg_peak_of_the_cations": 0.249, "mean_atom_of_the_channel_faces": {"bonds_to_insulator_anions": 2.0, "bonds_to_insulator_cations": 0.0, "bonds_along_the_face": 0.0, "share_with_under_four_bonds": 0.0}, "largest_force_left_ev_angstrom": 0.345, "quench_ps": 13.8, "structure_from_learned_potential": {"lattice_angstrom": [[11.782, 0.0, 0.0], [0.0, 11.782, 0.0], [0.0, 0.0, 34.036]], "sites_fractional": [["Ga", 0.9793, 0.9882, 0.4284], ["In", 0.2719, 0.2721, 0.4162], ["Ga", 0.9517, 0.4799, 0.4388], ["In", 0.264, 0.7601, 0.435], ["Ga", 0.4866, 0.9884, 0.4283], ["In", 0.7464, 0.2549, 0.4322], ["Ga", 0.486, 0.4862, 0.4325], ["In", 0.7705, 0.7783, 0.4375], ["As", 0.0982, 0.3807, 0.3913], ["As", 0.3932, 0.1225, 0.3833], ["As", 0.1121, 0.866, 0.3905], ["As", 0.3865, 0.6266, 0.3915], ["As", 0.6082, 0.3713, 0.3885], ["As", 0.879, 0.1281, 0.3896], ["As", 0.6208, 0.875, 0.3903], ["As", 0.8769, 0.6263, 0.3935], ["Ga", 1.0, 0.2499, 0.3455], ["In", 0.2443, 0.9936, 0.3459], ["Ga", 0.9971, 0.7444, 0.3469], ["In", 0.2471, 0.5014, 0.3473], ["Ga", 0.5032, 0.2518, 0.3428], ["In", 0.7483, 0.9999, 0.3453], ["Ga", 0.5028, 0.751, 0.3466], ["In", 0.7474, 0.5009, 0.3472], ["As", 0.1151, 0.125, 0.3029], ["As", 0.385, 0.375, 0.3029], ["As", 0.1151, 0.625, 0.3029], ["As", 0.385, 0.875, 0.3029], ["As", 0.6151, 0.125, 0.3029], ["As", 0.885, 0.375, 0.3029], ["As", 0.6151, 0.625, 0.3029], ["As", 0.885, 0.875, 0.3029], ["Ga", 0.0, 0.0, 0.2596], ["In", 0.25, 0.25, 0.2596], ["Ga", 0.0, 0.5, 0.2596], ["In", 0.25, 0.75, 0.2596], ["Ga", 0.5, 0.0, 0.2596], ["In", 0.75, 0.25, 0.2596], ["Ga", 0.5, 0.5, 0.2596], ["In", 0.75, 0.75, 0.2596], ["As", 0.1151, 0.375, 0.2163], ["As", 0.385, 0.125, 0.2163], ["As", 0.1151, 0.875, 0.2163], ["As", 0.385, 0.625, 0.2163], ["As", 0.6151, 0.375, 0.2163], ["As", 0.885, 0.125, 0.2163], ["As", 0.6151, 0.875, 0.2163], ["As", 0.885, 0.625, 0.2163], ["Ga", 0.0, 0.25, 0.1731], ["In", 0.25, 0.0, 0.1731], ["Ga", 0.0, 0.75, 0.1731], ["In", 0.25, 0.5, 0.1731], ["Ga", 0.5, 0.25, 0.1731], ["In", 0.75, 0.0, 0.1731], ["Ga", 0.5, 0.75, 0.1731], ["In", 0.75, 0.5, 0.1731], ["As", 0.1151, 0.125, 0.1298], ["As", 0.385, 0.375, 0.1298], ["As", 0.1151, 0.625, 0.1298], ["As", 0.385, 0.875, 0.1298], ["As", 0.6151, 0.125, 0.1298], ["As", 0.885, 0.375, 0.1298], ["As", 0.6151, 0.625, 0.1298], ["As", 0.885, 0.875, 0.1298], ["Ga", 0.0054, 0.9964, 0.0861], ["In", 0.2576, 0.2414, 0.0853], ["Ga", 0.0056, 0.4948, 0.0895], ["In", 0.2563, 0.7459, 0.0858], ["Ga", 0.4966, 0.0038, 0.0853], ["In", 0.753, 0.2474, 0.0867], ["Ga", 0.5036, 0.499, 0.0856], ["In", 0.7474, 0.7524, 0.0883], ["As", 0.1198, 0.3718, 0.0461], ["As", 0.3881, 0.1262, 0.0341], ["As", 0.1335, 0.8822, 0.0411], ["As", 0.3915, 0.6211, 0.0397], ["As", 0.6316, 0.383, 0.0415], ["As", 0.8853, 0.117, 0.0425], ["As", 0.6151, 0.8751, 0.0443], ["As", 0.8947, 0.6299, 0.0502], ["Ga", 0.9969, 0.2552, 0.0049], ["In", 0.2818, 0.9672, 0.9884], ["Ga", 0.0241, 0.7352, 0.0081], ["In", 0.2355, 0.5086, 0.0016], ["Ga", 0.5256, 0.256, 0.9967], ["In", 0.7278, 0.0173, 0.0007], ["Ga", 0.5053, 0.7556, 0.9984], ["In", 0.8002, 0.492, 0.0031], ["O", 0.4465, 0.8626, 0.8819], ["La", 0.1733, 0.3465, 0.6004], ["La", 0.9467, 0.5598, 0.5542], ["O", 0.8978, 0.8862, 0.4588], ["O", 0.3565, 0.8657, 0.5807], ["La", 0.3512, 0.7116, 0.9096], ["La", 0.344, 0.4772, 0.6852], ["La", 0.6158, 0.5332, 0.9111], ["O", 0.6159, 0.0482, 0.7637], ["O", 0.0342, 0.5191, 0.4814], ["O", 0.9395, 0.5264, 0.7054], ["O", 0.1632, 0.1669, 0.8172], ["O", 0.2416, 0.9565, 0.9288], ["Ti", 0.6015, 0.6342, 0.5115], ["O", 0.8053, 0.5466, 0.9448], ["La", 0.2749, 0.0507, 0.8628], ["O", 0.8941, 0.3604, 0.5533], ["La", 0.0375, 0.1555, 0.6773], ["La", 0.7908, 0.9384, 0.7475], ["O", 0.5106, 0.4322, 0.6499], ["O", 0.6672, 0.6652, 0.6819], ["O", 0.8768, 0.1724, 0.912], ["La", 0.5165, 0.9322, 0.6161], ["O", 0.8419, 0.5398, 0.7945], ["La", 0.3117, 0.6648, 0.5868], ["La", 0.4519, 0.2666, 0.4998], ["O", 0.6424, 0.0004, 0.86], ["O", 0.7265, 0.9358, 0.62], ["O", 0.5157, 0.8775, 0.6858], ["La", 0.5838, 0.8165, 0.8336], ["O", 0.1059, 0.1549, 0.6069], ["O", 0.236, 0.7567, 0.4953], ["La", 0.0887, 0.4716, 0.7518], ["O", 0.5206, 0.3431, 0.9512], ["O", 0.293, 0.4439, 0.7523], ["La", 0.0621, 0.8673, 0.9142], ["O", 0.0458, 0.0514, 0.8856], ["O", 0.1572, 0.7625, 0.6114], ["O", 0.8951, 0.5839, 0.6174], ["O", 0.5668, 0.505, 0.4797], ["O", 0.2236, 0.4477, 0.9444], ["La", 0.4082, 0.8765, 0.5142], ["La", 0.5263, 0.9985, 0.9215], ["La", 0.3133, 0.2547, 0.7696], ["O", 0.1531, 0.6881, 0.9043], ["O", 0.4388, 0.1462, 0.8847], ["O", 0.7074, 0.946, 0.9455], ["O", 0.7023, 0.3701, 0.8822], ["O", 0.0024, 0.5766, 0.8623], ["O", 0.7515, 0.4016, 0.6686], ["O", 0.1462, 0.5089, 0.5562], ["La", 0.0409, 0.5216, 0.9272], ["O", 0.3908, 0.074, 0.804], ["O", 0.4722, 0.6847, 0.5334], ["O", 0.2993, 0.2841, 0.6517], ["O", 0.6969, 0.6825, 0.8731], ["O", 0.9249, 0.7441, 0.5332], ["O", 0.6665, 0.7516, 0.4856], ["O", 0.9132, 0.7716, 0.7326], ["La", 0.8434, 0.0334, 0.8612], ["O", 0.7794, 0.0635, 0.5332], ["La", 0.8013, 0.8751, 0.5578], ["O", 0.8373, 0.3892, 0.457], ["O", 0.9499, 0.7954, 0.9656], ["La", 0.322, 0.6607, 0.7709], ["O", 0.4145, 0.8554, 0.9704], ["O", 0.4738, 0.7887, 0.782], ["O", 0.1752, 0.595, 0.7075], ["O", 0.713, 0.5844, 0.5444], ["La", 0.0602, 0.8533, 0.507], ["O", 0.2547, 0.8433, 0.7531], ["O", 0.345, 0.336, 0.5497], ["O", 0.7343, 0.777, 0.7876], ["O", 0.6213, 0.3878, 0.5766], ["O", 0.6577, 0.2235, 0.4847], ["Ti", 0.5247, 0.7227, 0.6796], ["La", 0.8606, 0.3898, 0.8387], ["La", 0.422, 0.9479, 0.7478], ["Ti", 0.1416, 0.2997, 0.8461], ["O", 0.4323, 0.6417, 0.711], ["O", 0.5428, 0.1604, 0.5505], ["La", 0.9894, 0.167, 0.7754], ["Ti", 0.321, 0.1356, 0.667], ["O", 0.7614, 0.073, 0.6974], ["Ti", 0.169, 0.1207, 0.5007], ["O", 0.1079, 0.2419, 0.5262], ["O", 0.8985, 0.3545, 0.9791], ["O", 0.2281, 0.0054, 0.5288], ["O", 0.4311, 0.5364, 0.8968], ["La", 0.6754, 0.5291, 0.6236], ["O", 0.5801, 0.6878, 0.9573], ["O", 0.3639, 0.3985, 0.4513], ["O", 0.4142, 0.1383, 0.7105], ["O", 0.2767, 0.1979, 0.4735], ["O", 0.5213, 0.0409, 0.4787], ["O", 0.2718, 0.3695, 0.8394], ["O", 0.0744, 0.8104, 0.8401], ["La", 0.1893, 0.4219, 0.5009], ["O", 0.0222, 0.3627, 0.6486], ["O", 0.1475, 0.2399, 0.7328], ["O", 0.291, 0.6826, 0.8423], ["La", 0.8672, 0.7103, 0.8338], ["Ti", 0.0394, 0.1865, 0.9134], ["O", 0.9149, 0.2876, 0.719], ["La", 0.7713, 0.7634, 0.9379], ["O", 0.8761, 0.8447, 0.8866], ["La", 0.3585, 0.3511, 0.9074], ["O", 0.381, 0.0793, 0.6224], ["O", 0.9112, 0.9696, 0.8005], ["La", 0.567, 0.1548, 0.8222], ["O", 0.1971, 0.2171, 0.8931], ["La", 0.9425, 0.165, 0.5649], ["La", 0.6114, 0.2052, 0.7175], ["O", 0.595, 0.9327, 0.5461], ["La", 0.187, 0.9655, 0.6006], ["O", 0.2047, 0.039, 0.6709], ["La", 0.067, 0.6281, 0.6545], ["O", 0.12, 0.6372, 0.7909], ["O", 0.2375, 0.5271, 0.6302], ["O", 0.0702, 0.1786, 0.965], ["O", 0.4858, 0.7065, 0.6282], ["O", 0.5243, 0.275, 0.7706], ["La", 0.7866, 0.6267, 0.7367], ["O", 0.3746, 0.8936, 0.4455], ["O", 0.0382, 0.3517, 0.8073], ["Ti", 0.136, 0.6713, 0.8453], ["O", 0.0669, 0.0462, 0.4699], ["Ti", 0.6281, 0.0704, 0.5207], ["Ti", 0.8991, 0.3934, 0.6807], ["La", 0.4897, 0.2826, 0.6069], ["O", 0.9946, 0.0206, 0.7284], ["O", 0.9945, 0.9622, 0.5602], ["La", 0.7442, 0.2812, 0.9392], ["O", 0.825, 0.2042, 0.8177], ["O", 0.6259, 0.147, 0.9747], ["O", 0.61, 0.1432, 0.6425], ["O", 0.1066, 0.6214, 0.985], ["Ti", 0.7473, 0.0727, 0.645], ["La", 0.0675, 0.8555, 0.7635], ["O", 0.8729, 0.1439, 0.6283], ["O", 0.0212, 0.3356, 0.8871], ["La", 0.7305, 0.3816, 0.522]]}, "structure_after_r2scan": {"lattice_angstrom": [[11.782, 0.0, 0.0], [0.0, 11.782, 0.0], [0.0, 0.0, 34.036]], "sites_fractional": [["Ga", 0.9782, 0.9925, 0.4272], ["In", 0.2787, 0.2728, 0.4208], ["Ga", 0.9456, 0.4784, 0.4388], ["In", 0.2573, 0.7653, 0.4357], ["Ga", 0.4869, 0.9815, 0.4275], ["In", 0.7332, 0.255, 0.4353], ["Ga", 0.4804, 0.49, 0.4334], ["In", 0.768, 0.7796, 0.4395], ["As", 0.0995, 0.3745, 0.3931], ["As", 0.3935, 0.1238, 0.3844], ["As", 0.1084, 0.8683, 0.3893], ["As", 0.3826, 0.6308, 0.3918], ["As", 0.6029, 0.3734, 0.389], ["As", 0.8722, 0.1331, 0.3906], ["As", 0.6204, 0.8691, 0.3892], ["As", 0.8751, 0.6282, 0.3938], ["Ga", 0.9987, 0.2493, 0.3465], ["In", 0.2455, 0.9956, 0.3468], ["Ga", 0.9956, 0.7438, 0.347], ["In", 0.2447, 0.4992, 0.3489], ["Ga", 0.5018, 0.2511, 0.3431], ["In", 0.7479, 0.9994, 0.3461], ["Ga", 0.5009, 0.7492, 0.3464], ["In", 0.7467, 0.5005, 0.3482], ["As", 0.1151, 0.125, 0.3029], ["As", 0.385, 0.375, 0.3029], ["As", 0.1151, 0.625, 0.3029], ["As", 0.385, 0.875, 0.3029], ["As", 0.6151, 0.125, 0.3029], ["As", 0.885, 0.375, 0.3029], ["As", 0.6151, 0.625, 0.3029], ["As", 0.885, 0.875, 0.3029], ["Ga", 0.0, 0.0, 0.2596], ["In", 0.25, 0.25, 0.2596], ["Ga", 0.0, 0.5, 0.2596], ["In", 0.25, 0.75, 0.2596], ["Ga", 0.5, 0.0, 0.2596], ["In", 0.75, 0.25, 0.2596], ["Ga", 0.5, 0.5, 0.2596], ["In", 0.75, 0.75, 0.2596], ["As", 0.1151, 0.375, 0.2163], ["As", 0.385, 0.125, 0.2163], ["As", 0.1151, 0.875, 0.2163], ["As", 0.385, 0.625, 0.2163], ["As", 0.6151, 0.375, 0.2163], ["As", 0.885, 0.125, 0.2163], ["As", 0.6151, 0.875, 0.2163], ["As", 0.885, 0.625, 0.2163], ["Ga", 0.0, 0.25, 0.1731], ["In", 0.25, 0.0, 0.1731], ["Ga", 0.0, 0.75, 0.1731], ["In", 0.25, 0.5, 0.1731], ["Ga", 0.5, 0.25, 0.1731], ["In", 0.75, 0.0, 0.1731], ["Ga", 0.5, 0.75, 0.1731], ["In", 0.75, 0.5, 0.1731], ["As", 0.1151, 0.125, 0.1298], ["As", 0.385, 0.375, 0.1298], ["As", 0.1151, 0.625, 0.1298], ["As", 0.385, 0.875, 0.1298], ["As", 0.6151, 0.125, 0.1298], ["As", 0.885, 0.375, 0.1298], ["As", 0.6151, 0.625, 0.1298], ["As", 0.885, 0.875, 0.1298], ["Ga", 0.0057, 0.9961, 0.0857], ["In", 0.2564, 0.2421, 0.0851], ["Ga", 0.005, 0.4949, 0.0891], ["In", 0.2564, 0.746, 0.0848], ["Ga", 0.4973, 0.0026, 0.0849], ["In", 0.7521, 0.2482, 0.086], ["Ga", 0.5032, 0.4991, 0.0854], ["In", 0.746, 0.7536, 0.0882], ["As", 0.1169, 0.3712, 0.0461], ["As", 0.3891, 0.1261, 0.0352], ["As", 0.1319, 0.8825, 0.0406], ["As", 0.3921, 0.6199, 0.0392], ["As", 0.6295, 0.3853, 0.0419], ["As", 0.8842, 0.1154, 0.0428], ["As", 0.6135, 0.8735, 0.0437], ["As", 0.8912, 0.6281, 0.0509], ["Ga", 0.9906, 0.2574, 0.0048], ["In", 0.285, 0.9698, 0.989], ["Ga", 0.0204, 0.7325, 0.0089], ["In", 0.2344, 0.5067, 0.0011], ["Ga", 0.5258, 0.2547, 0.9977], ["In", 0.7271, 0.0163, 0.0004], ["Ga", 0.5058, 0.7544, 0.9965], ["In", 0.7952, 0.4953, 0.0022], ["O", 0.4505, 0.8606, 0.88], ["La", 0.1442, 0.358, 0.6029], ["La", 0.9382, 0.5757, 0.5572], ["O", 0.8945, 0.8918, 0.457], ["O", 0.3466, 0.8647, 0.582], ["La", 0.3604, 0.7084, 0.9092], ["La", 0.324, 0.4845, 0.6836], ["La", 0.6212, 0.5386, 0.9047], ["O", 0.6106, 0.034, 0.7665], ["O", 0.0218, 0.526, 0.4814], ["O", 0.9375, 0.5247, 0.7049], ["O", 0.1648, 0.1718, 0.8151], ["O", 0.2471, 0.9734, 0.9301], ["Ti", 0.5903, 0.6345, 0.5132], ["O", 0.7978, 0.5468, 0.9441], ["La", 0.268, 0.0472, 0.8603], ["O", 0.8895, 0.3715, 0.556], ["La", 0.0022, 0.141, 0.6716], ["La", 0.7852, 0.9375, 0.7449], ["O", 0.4984, 0.4042, 0.6553], ["O", 0.6501, 0.6528, 0.6778], ["O", 0.8748, 0.1852, 0.9087], ["La", 0.4934, 0.9493, 0.6169], ["O", 0.8606, 0.5397, 0.7907], ["La", 0.2833, 0.6645, 0.5858], ["La", 0.4519, 0.3087, 0.5106], ["O", 0.6467, 0.0066, 0.8605], ["O", 0.7038, 0.9245, 0.6257], ["O", 0.4916, 0.8657, 0.6817], ["La", 0.586, 0.8284, 0.8285], ["O", 0.0881, 0.1605, 0.6057], ["O", 0.2257, 0.7623, 0.4955], ["La", 0.0655, 0.5124, 0.7585], ["O", 0.5176, 0.3369, 0.9519], ["O", 0.2648, 0.4481, 0.7491], ["La", 0.0675, 0.8792, 0.9189], ["O", 0.0436, 0.0595, 0.8865], ["O", 0.1336, 0.7712, 0.6075], ["O", 0.9003, 0.5956, 0.62], ["O", 0.5589, 0.5038, 0.4814], ["O", 0.2246, 0.4503, 0.9438], ["La", 0.4014, 0.8794, 0.5153], ["La", 0.5246, 0.9996, 0.9194], ["La", 0.3136, 0.2639, 0.7676], ["O", 0.1609, 0.6987, 0.9084], ["O", 0.4384, 0.1462, 0.8837], ["O", 0.7087, 0.9474, 0.9454], ["O", 0.7016, 0.3701, 0.8795], ["O", 0.004, 0.6027, 0.8649], ["O", 0.7367, 0.395, 0.6766], ["O", 0.1391, 0.5228, 0.5553], ["La", 0.043, 0.5315, 0.9259], ["O", 0.3878, 0.0786, 0.8029], ["O", 0.4589, 0.6864, 0.5325], ["O", 0.2737, 0.2925, 0.6522], ["O", 0.6981, 0.6916, 0.8689], ["O", 0.9046, 0.7549, 0.5324], ["O", 0.6573, 0.7444, 0.4846], ["O", 0.9076, 0.7685, 0.7206], ["La", 0.8504, 0.0324, 0.8595], ["O", 0.7613, 0.0749, 0.5365], ["La", 0.7907, 0.8877, 0.562], ["O", 0.8315, 0.3875, 0.4574], ["O", 0.9459, 0.7889, 0.9662], ["La", 0.3129, 0.6748, 0.7699], ["O", 0.4108, 0.8537, 0.9706], ["O", 0.465, 0.7954, 0.7813], ["O", 0.1571, 0.6411, 0.716], ["O", 0.6961, 0.5817, 0.5483], ["La", 0.0499, 0.8592, 0.5075], ["O", 0.253, 0.8587, 0.7538], ["O", 0.32, 0.3484, 0.5568], ["O", 0.7261, 0.7637, 0.7797], ["O", 0.5804, 0.3732, 0.5697], ["O", 0.6425, 0.2306, 0.488], ["Ti", 0.5067, 0.7104, 0.6777], ["La", 0.8642, 0.385, 0.8368], ["La", 0.4203, 0.9566, 0.7449], ["Ti", 0.1471, 0.3043, 0.8447], ["O", 0.4284, 0.6324, 0.7143], ["O", 0.5001, 0.1461, 0.5488], ["La", 0.001, 0.173, 0.7721], ["Ti", 0.2738, 0.1475, 0.6766], ["O", 0.7515, 0.0854, 0.6963], ["Ti", 0.1709, 0.1243, 0.4995], ["O", 0.0984, 0.243, 0.523], ["O", 0.8878, 0.354, 0.9807], ["O", 0.221, 0.0083, 0.5291], ["O", 0.4354, 0.5313, 0.8965], ["La", 0.6403, 0.5062, 0.6264], ["O", 0.5759, 0.6904, 0.954], ["O", 0.3559, 0.4093, 0.453], ["O", 0.4017, 0.1461, 0.7094], ["O", 0.2873, 0.2032, 0.4775], ["O", 0.5405, 0.0184, 0.4762], ["O", 0.2793, 0.3692, 0.8385], ["O", 0.1226, 0.852, 0.8507], ["La", 0.1738, 0.4262, 0.5016], ["O", 0.9853, 0.3399, 0.6465], ["O", 0.1752, 0.1997, 0.7206], ["O", 0.2884, 0.6717, 0.8422], ["La", 0.8722, 0.7228, 0.8284], ["Ti", 0.0373, 0.1964, 0.9122], ["O", 0.9207, 0.2846, 0.7213], ["La", 0.7727, 0.7667, 0.934], ["O", 0.8869, 0.8478, 0.8863], ["La", 0.3605, 0.3476, 0.907], ["O", 0.3507, 0.0859, 0.6298], ["O", 0.8993, 0.9235, 0.802], ["La", 0.5608, 0.1543, 0.8205], ["O", 0.1949, 0.2218, 0.8918], ["La", 0.9343, 0.169, 0.5615], ["La", 0.5993, 0.2224, 0.7119], ["O", 0.5857, 0.9341, 0.5492], ["La", 0.1784, 0.973, 0.601], ["O", 0.1697, 0.0288, 0.6692], ["La", 0.0426, 0.6639, 0.6596], ["O", 0.0908, 0.6826, 0.796], ["O", 0.2004, 0.5381, 0.635], ["O", 0.0629, 0.1853, 0.9642], ["O", 0.4549, 0.6592, 0.6309], ["O", 0.5231, 0.2802, 0.7682], ["La", 0.7753, 0.6263, 0.7324], ["O", 0.368, 0.8977, 0.4452], ["O", 0.0456, 0.3577, 0.8047], ["Ti", 0.1401, 0.7005, 0.85], ["O", 0.0708, 0.0497, 0.467], ["Ti", 0.6103, 0.0726, 0.5215], ["Ti", 0.8895, 0.3897, 0.6838], ["La", 0.4493, 0.264, 0.6091], ["O", 0.9704, 0.0205, 0.7301], ["O", 0.9825, 0.9697, 0.5583], ["La", 0.7385, 0.2821, 0.938], ["O", 0.8449, 0.1986, 0.8154], ["O", 0.6253, 0.1462, 0.9766], ["O", 0.592, 0.1381, 0.6404], ["O", 0.1027, 0.6171, 0.9875], ["Ti", 0.7284, 0.0664, 0.6444], ["La", 0.0651, 0.8532, 0.7542], ["O", 0.8541, 0.1212, 0.6221], ["O", 0.0237, 0.3469, 0.8847], ["La", 0.7284, 0.3883, 0.5237]]}, "definitions": "The barrier for holes is the channel's valence edge less the insulator's, and that for electrons is the insulator's conduction edge less the channel's. By our own rule, the glass's valence edge passes over one filled level for every 20 anions, which in oxides usually puts it 0.2 to 0.7 eV under the highest, and with nitrogen can put it further. Its conduction edge passes over up to as many empty levels that are spread over fewer than ten atoms.", "run_times": ["r²SCAN and HSE06 on the channel's crystal in our DFT code (8 atoms): 279 s on 16 vCPUs (AMD EPYC).", "melt, quench and vibrations of the glass with PET-MAD, 6 runs (91 atoms): 893 to 1,368 s each on 4 vCPUs (AMD EPYC, Intel Xeon).", "r²SCAN relaxation of the glass in our DFT code, 6 runs (91 atoms): 183 to 804 s each on 16 vCPUs (AMD EPYC, Intel Xeon).", "levels of the glass in our DFT code, once with HSE06 and twice with dielectric-dependent PBE0, 6 runs (91 atoms): 216 to 385 s each on 16 vCPUs (AMD EPYC).", "melt and quench of the insulator on the channel with PET-MAD, 10 runs (230 atoms): 538 to 1,530 s each on 16 vCPUs (AMD EPYC, Intel Xeon).", "r²SCAN relaxation of the stack in our DFT code, 10 runs (230 atoms): 314 to 923 s each on 16 vCPUs (AMD EPYC)."]}